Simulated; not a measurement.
{"formula": "Zn2MoO4(TeO3)", "space_group": "P2_1", "property": "relaxed structure and ground state", "method": {"name": "r²SCAN+D4", "program": "dft", "in_general": "The crystal is relaxed with density functional theory in a plane-wave PAW code, using r²SCAN+D4, with spin. That is r²SCAN, a meta-GGA functional, with the D4 correction for dispersion forces. DFT starts from a learned potential's guess (PET-MAD or PET-OMat) where that lies near the starting structure, and from the starting structure too where the guess goes far. A few collinear magnetic orders are tried wherever a moment survives, and the relaxation keeps the starting symmetry unless such an order lowers it. All this is at 0 K, for perfectly ordered crystals, without zero-point energy, spin–orbit coupling or a Hubbard U. D4 adds an attraction between pairs of atoms, whose strength goes by their elements, their numbers of neighbours and their estimated charges, and a term for triples. For many elements the pairs' strength can change abruptly with the number of neighbours, which put steps of up to 40 meV per atom in the energies of their measured crystals as we scaled the cells. Such steps turned up with Be, Na, Mg, K, Ca, Cr, Mn, Fe, Co, Ni, Rb, Sr, Tc, Ru, Pd, In, Sn, Cs, Ba, Eu, Re, Os, Tl and Pb, though seldom with some of them. Smaller ones, of up to about 7 meV per atom, also turned up with some of the other elements, most often Mo and W."}, "structure": {"cell": {"a": 5.153, "b": 8.314, "c": 7.22, "beta": 99.07}, "sites": [["Zn", "2a", 0.0211, 0, 0.2616], ["Zn", "2a", 0.4504, 0.1803, 0.9893], ["Mo", "2a", 0.4261, 0.6722, 0.4853], ["Te", "2a", 0.0159, 0.8943, 0.8544], ["O", "2a", 0.1882, 0.3497, 0.956], ["O", "2a", 0.2061, 0.6998, 0.8635], ["O", "2a", 0.231, 0.5165, 0.5541], ["O", "2a", 0.241, 0.8503, 0.4513], ["O", "2a", 0.2557, 0.9897, 0.0497], ["O", "2a", 0.284, 0.1982, 0.344], ["O", "2a", 0.4924, 0.1136, 0.7339]], "relaxed_in": "r²SCAN+D4", "starting_structure": "a measured one from the Crystallography Open Database", "before_relaxation": {"space_group": "P2_1", "cell": {"a": 5.178, "b": 8.409, "c": 7.241, "beta": 99.35}, "sites": [["Zn", "2a", 0.022, 0, 0.2605], ["Zn", "2a", 0.4488, 0.1796, 0.9894], ["Mo", "2a", 0.4222, 0.6718, 0.4842], ["Te", "2a", 0.0161, 0.8909, 0.855], ["O", "2a", 0.1885, 0.3497, 0.9567], ["O", "2a", 0.2038, 0.6986, 0.8655], ["O", "2a", 0.2233, 0.5185, 0.551], ["O", "2a", 0.2439, 0.848, 0.4499], ["O", "2a", 0.2551, 0.9883, 0.0461], ["O", "2a", 0.2916, 0.1963, 0.3427], ["O", "2a", 0.4939, 0.1125, 0.7319]]}}, "values": {"volume_Å3_per_atom": 13.88, "density_g_per_cm3": 5.07, "formation_energy_eV_per_atom": -1.726, "band_gap_eV": 3.78, "least_direct_gap_eV": 3.83, "magnetic_order": "none"}, "measured": ["Measured at 293 K: a = 5.178 Å, b = 8.409 Å, c = 7.241 Å and β = 99.35° (Nguyen et al., Inorganic Chemistry, 2011; COD 4325287). The relaxed volume is 1.8% smaller. In the measured cell, the relaxed fractional coordinates put every atom within 0.05 Å of its measured place."], "notes_on_the_results": {"notes": ["Relaxed Zn₂MoO₄(TeO₃): space group P2_1, 22 atoms in the primitive cell, 13.88 Å³ per atom, 5.07 g/cm³", "Neighbours: Zn1 has 6 O at 2.01 to 2.16 Å [ZnO₆ octahedron, angles 74 to 107°]. Zn2 has 4 O at 1.92 to 1.97 Å [ZnO₄ tetrahedron, angles 97 to 125°]. Mo has 4 O (2 at 1.76, 1 at 1.77 and 1 at 1.79 Å) [MoO₄ tetrahedron]. Te has 3 O (2 at 1.89 and 1 at 1.90 Å) [TeO₃ trigonal pyramid]. O1, O2 and O5 have 1 Te at 1.89 to 1.90 Å and 2 Zn at 1.92 to 2.16 Å. O3, O4, O6 and O7 have 1 Mo at 1.76 to 1.79 Å and 1 Zn at 1.97 to 2.16 Å (Mo–O–Zn 121 to 147°). The shortest Zn–Mo distance is 3.44 Å and Zn–Zn 3.52 Å.", "Formation energy: −1.726 eV per atom, from hcp Zn (space group P6_3/mmc), bcc Mo (space group Im-3m), trigonal Te (space group P3_121) and O₂ molecules.", "Magnetism: no moments survive from a start with parallel spins.", "Band gap (r²SCAN+D4): 3.78 eV, indirect, from a point near k = (0, 0.33, 0) to Γ. At their nearest, the two edges' k-points lie 0.25 Å⁻¹ apart. The least direct gap is 3.83 eV, at a point near k = (0, 0.2, 0). Here k is in the reciprocal axes of the conventional cell."]}, "run_times": {"this_calculation": ["The learned potential PET-MAD, first guess at the structure, which DFT may not use (22 atoms): 12 s on 4 vCPUs (AMD EPYC).", "r²SCAN+D4 single point (22 atoms, 36 k-points, spin-polarised): 90 s on 4 vCPUs (Intel Xeon).", "r²SCAN+D4 single point (22 atoms, 126 k-points): 11 s on 16 vCPUs (AMD EPYC).", "r²SCAN+D4 relaxation (22 atoms, 36 k-points, 7 steps): 16 s on 16 vCPUs (Intel Xeon).", "r²SCAN+D4 single point with band energies (22 atoms, 36 k-points, bands at 95 k-points): 14 s on 16 vCPUs (AMD EPYC).", "r²SCAN+D4 single point with band energies, 2 runs (22 atoms, 36 k-points): 49 s (bands at 8 k-points) and 55 s (bands at 15 k-points) on 4 vCPUs (Intel Xeon).", "Together these used 25 vCPU-minutes."]}}